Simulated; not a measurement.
{"formula": "Ca5LaMg4", "space_group": "P4/mmm", "property": "orbital make-up of the electronic states", "method": {"name": "r²SCAN, with Löwdin's projections of the states", "program": "our DFT code", "known_error": "In our tests on 61 crystals, our DFT code and VASP agreed within 0.05 eV on a centre and 1 point on a share nine times in ten, but another choice of orbitals often changes a share by 10 to 60% of itself, and typically moves a centre by 0.1 eV, or by 0.3 for an early metal's d and 0.7 for a metal's p."}, "notes": ["Our DFT code projects the states on free atoms' orbitals, made orthogonal by Löwdin's method, and our own script averages over energy, so counts and shares are approximate.", "A shell's centre is the mean energy of the middle 80% of its filled states, over all its element's atoms, and its marks are the means around their 10% and 90% points. Its count includes its share of the bonds, so a formally empty shell has one too.", "Energies are from the Fermi level, and states are counted down to −12 eV, or −17 for La 5d. A shell may have gaps between its marks, so its centre is a mean and needn't be a level. Weight in a distant band can pull a mark far out, and the centre too.", "Densities of states are of both spins, and are converged to about 5%, except beside narrow peaks and in dips. Those at the Fermi level are averaged over about 0.1 eV, so beside a steep edge they take in its tail.", "The rest of the states lies in shells that aren't named, such as most elements' outer s, or in no orbital, as between the atoms. Most metals' empty p shells aren't projected on, so their neighbours' counts and shares take in part of that weight.", "The empty d shell of Ca is projected on for the shares, and not for the counts.", "The d shells of Ca and La are wide enough to take in part of the neighbours' states, so their weight in the filled states and at the Fermi level can be too high.", "The f shell of La is empty in the free atom, so its count is mixed in from other states, and its weight in the filled states and at the Fermi level depends much on the projection.", "The remaining notes are on the crystal's structure and ground state.", "r²SCAN can give a metal moments that are too large, or that the real one lacks, and can choose the wrong order."], "structure": {"cell": {"a": 3.965, "c": 21.253}, "sites": [["Ca", "1a", 0, 0, 0], ["Ca", "2g", 0, 0, 0.1873], ["Ca", "2g", 0, 0, 0.3746], ["La", "1d", 0.5, 0.5, 0.5], ["Mg", "2h", 0.5, 0.5, 0.0926], ["Mg", "2h", 0.5, 0.5, 0.2826]], "relaxed_in": "r²SCAN", "starting_structure": "a calculated one from the Alexandria database"}, "values": {"filled_shells": {"La 5d": {"electrons_per_atom": 2.6, "centre_eV": -0.73, "lower_mark_eV": -1.6, "upper_mark_eV": -0.2}, "La 4f": {"electrons_per_atom": 0.1, "centre_eV": -0.39, "lower_mark_eV": -1.1, "upper_mark_eV": -0.1}}, "states_at_the_fermi_level_per_eV_per_atom": 0.84, "mean_states_per_eV_per_atom_in_ranges_from_the_fermi_level": {"−1.5 to 0 eV": 0.73, "−0.3 to 0 eV": 0.91, "0 to 0.3 eV": 0.86, "0 to 1.5 eV": 0.9}, "shares_at_the_fermi_level_percent": {"Ca 3d": 44, "La 5d": 16, "La 4f": 1, "the rest": 39}, "states_at_the_fermi_level_per_eV_per_atom_of_its_element": {"Ca 3d": 0.73, "La 5d": 1.36, "La 4f": 0.11}}, "ground_state": {"method": "r²SCAN", "program": "our DFT code", "energy_above_hull_meV_per_atom": 51, "magnetic_order": "antiferromagnetic"}, "notes_on_the_results": {"notes": ["Within 1.5 eV of the Fermi level the density of states, per eV and atom and averaged over about 0.1 eV, is highest (1.58) at the upper end of that range. Within 1.5 eV of the Fermi level it is lowest (0.48) at the lower end of that range."]}, "run_times": {"this_property": ["Our DFT code, r²SCAN single point with density of states, 2 runs (20 atoms, 243 k-points, 867-point k-mesh for the density of states, spin-polarised): 79 s to 2.5 min each on 16 vCPUs (AMD EPYC).", "Of these, the runs added for the analysis of the shells (methods run: r²SCAN) used 40 vCPU-minutes.", "Of these, the runs added for the analysis of the Fermi level (methods run: r²SCAN) used 21 vCPU-minutes.", "A calculation may also rest on runs that weren't added for it."]}}